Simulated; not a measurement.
{"formula": "BaRuO3", "space_group": "P3m1", "property": "piezoelectric response", "method": {"name": "r²SCAN, from the Berry phases and stresses of strained cells, the Born charges and the vibrations at Γ, at 0 K", "program": "dft", "known_error": "In our tests of r²SCAN on three crystals like wurtzite, d₃₃ was 2 to 20% from the measured one, and a soft crystal's coefficients, or those whose electrons' and atoms' parts largely cancel, can be much further off; none of those tests was on a magnet."}, "notes": ["The coefficients are the independent ones of one domain, in Voigt's notation, with x along a and y in the plane of a and b. e is for a held strain, and d for a free crystal. Both change sign in the inverted crystal.", "The remaining notes are on the crystal's structure and ground state.", "r²SCAN can choose the wrong magnetic order, or give one to a crystal that really has none."], "caution": "The crystal's structure or ground state is in some doubt; see the notes after the results.", "values": {"largest_longitudinal_e_C_per_m2": null, "largest_longitudinal_d_pC_per_N": null, "largest_shear_d_pC_per_N": null, "size_of_hydrostatic_d_pC_per_N": null, "largest_longitudinal_g_mV_m_per_N": null, "largest_thickness_coupling_k2_percent": null, "largest_shear_thickness_coupling_k2_percent": null, "largest_clamped_film_e31f_C_per_m2": null, "largest_harvesting_figure_GPa": null, "e_C_per_m2": null, "d_pC_per_N": null}, "structure": {"cell": {"a": 5.76, "c": 5.094}, "sites": [["Ba", "1a", 0, 0, 0], ["Ba", "1b", "1/3", "2/3", 0.4937], ["Ru", "1c", "2/3", "1/3", 0.1703], ["Ru", "1c", "2/3", "1/3", 0.6968], ["O", "3d", 0.5068, 0.4932, 0.9312], ["O", "3d", 0.8151, 0.1849, 0.4317]], "relaxed_in": "r²SCAN", "starting_structure": "a calculated one from the Alexandria database"}, "ground_state": {"method": "r²SCAN", "program": "dft", "energy_above_hull_meV_per_atom": 27, "magnetic_order": "antiferromagnetic", "kind_of_order_is_decided_in_this_method": false}, "notes_on_the_results": {"notes": ["No reliable coefficients were found. With the atoms free, the lowest eigenvalue of the elastic constants, which counts a shear's constant twice, is −53.3 GPa, and still −48.0 GPa with the vibrations and strains stiffened by their likely error, so in this method the structure is mechanically unstable. The lowest eigenvalue belongs to a strain in the proportions ε₄ = −0.6, ε₅ = 1, with x along a and y in the plane of a and b. What the strained cells gave in r²SCAN follows. Those numbers are for a cell that is held in this shape, and don't count as results. Elastic constants, with the atoms free and no field: C₁₁ = 130, C₁₂ = 47.7, C₁₃ = 12.5, C₃₃ = 243, C₄₄ = −24.4 and C₁₄ = −1.7 GPa. Piezoelectric stress coefficients, with x along a and y in the plane of a and b: e₁₅ = 0.07, e₂₂ = −0.07, e₃₁ = 1.63 and e₃₃ = 3.73 C/m².", "The remaining notes are on the crystal's structure and ground state.", "The crystal lies 27 meV per atom above another structure of this formula, one from the Materials Project in space group P6_3/mmc.", "The magnetic order is undecided, since the states that were compared may fill their orbitals differently.", "Without a U, the gap in r²SCAN of a compound with moments on an open d shell can be several times too narrow.", "The ground state leaves out spin–orbit coupling, which is strong on Ru, and can change or remove the moments, and with them the order and any gap."]}, "run_times": {"this_property": ["r²SCAN finite-difference Γ-point phonons with their ground state (20 atoms, 144 k-points, spin-polarised): 12 min on 16 vCPUs (AMD EPYC).", "r²SCAN single point with Berry-phase polarisation, 46 runs (20 atoms, spin-polarised): from 30 s (7×7×7 k-mesh) to 4.0 min (8×8×8 k-mesh) on 16 vCPUs, summing to 65 min.", "HSE06 single point (20 atoms, 36 k-points, spin-polarised): 48 s on 16 vCPUs (AMD EPYC).", "HSE06 DFPT permittivity and Born charges with their ground state, stopped by an error, 2 runs (20 atoms, 36 k-points, spin-polarised): 10 to 12 min each on 32 vCPUs (AMD EPYC).", "PBEsol+U single point, 4 runs (20 atoms, spin-polarised): from 24 s (24 k-points, light settings) to 54 s (36 k-points) on 4 vCPUs (Intel Xeon), summing to 2.5 min.", "PBEsol+U single point (20 atoms, 144 k-points, spin-polarised): 44 s on 16 vCPUs (Intel Xeon).", "PBEsol+U search for the lowest filling of the orbitals, 2 runs (20 atoms, 12 k-points, spin-polarised, light settings): 23 s to 8.8 min each on 4 vCPUs (Intel Xeon).", "PBEsol+U single point with band energies, 3 runs (20 atoms, 144 k-points, spin-polarised): from 23 s (bands at 15 k-points) to 42 s (bands at 197 k-points) on 16 vCPUs (AMD EPYC), summing to 89 s.", "PBEsol+U DFPT permittivity and Born charges with their ground state (20 atoms, 96 k-points, 384-point k-mesh for the field's response in a reduced basis, spin-polarised): 14 min on 32 vCPUs (Intel Xeon).", "Together these used 41 vCPU-hours."]}}